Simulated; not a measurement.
{"formula": "Lu3Ge4", "space_group": "Cmcm", "property": "optical response and colour of a metal", "method": {"name": "r²SCAN", "program": "dft", "known_error": "In our tests on 21 metals, its reflectance near 633 nm missed the measured one by 4 percentage points in the median, but by 19 to 28 in copper, TiN and AuAl₂, and in an earlier test by 38 in VN."}, "notes": ["The spectrum is that of independent particles, without local fields or spin–orbit coupling. The free electrons' damping isn't calculated, but taken as 0.1 eV. The transitions between bands are smeared by 0.1 eV, and their lifetimes, which would smooth peaks and dips, are left out.", "A reflectance is a flat surface's at normal incidence, and the colour is that of its mirror reflection in daylight. They and ε are means over polarisations. The film is free-standing and has that mean ε, and the sunlight is AM1.5G. The sphere is far smaller than the wavelength, and a value for a range is a mean over photon energy.", "The lowest plasmon is taken as the first energy at which ε₁ rises through zero with an ε₂ under 2, or under 5 if that zero is sharp. The strongest peak of energy loss can lie far higher. Over 8 eV ε₁ often grazes zero, so the plasmon can be many eV wide, and another zero could have counted. Its energy hasn't been tested against measurement."], "structure": {"cell": {"a": 3.96, "b": 10.421, "c": 14.007}, "sites": [["Lu", "4c", 0, 0.0521, 0.25], ["Lu", "8f", 0, 0.3337, 0.0969], ["Ge", "4a", 0, 0, 0], ["Ge", "4c", 0, 0.7822, 0.25], ["Ge", "8f", 0, 0.3764, 0.6087]], "relaxed_in": "r²SCAN", "starting_structure": "a calculated one from the Materials Project"}, "values": {"unscreened_plasma_energy_of_free_electrons_eV": 3.38, "least_unscreened_plasma_energy_over_polarisations_eV": 2.9, "polarisation_of_plasmon_and_onset": "along a", "lowest_plasmon_eV": 16.23, "interband_onset_eV": null, "reflectance_percent": {"450 nm": 51, "550 nm": 52, "633 nm": 54, "650 nm": 54}, "permittivity_at_633_nm": {"ε1": 3.7, "ε2": 23}, "interband_ε2": {"0.5 eV": 19, "0.75 eV": 23, "1 eV": 28, "1.25 eV": 28, "1.5 eV": 30, "2 eV": 23, "3 eV": 19, "5 eV": 10}, "colour_CIELAB": {"L*": 77, "a*": 2, "b*": 1, "C*": 2}, "sunlight_absorbed_by_an_opaque_piece_percent": 46, "daylight_through_a_10_nm_film_percent": 22, "width_of_hyperbolic_range_eV": 0.0, "absorption_of_a_small_sphere_in_water_um2_per_um3": {"400 to 700 nm": 12, "700 to 1350 nm": 3.8}, "mean_interband_ε2_from_800_to_2500_nm": 26}, "ground_state": {"method": "r²SCAN", "program": "dft", "energy_above_hull_meV_per_atom": 0, "magnetic_order": "none"}, "notes_on_the_results": {"notes": ["The free electrons' plasma energy is 3.38 eV (3.7 along a, 2.9 along b and 3.4 along c). The plasmon is given for light polarised along a, where the crystal conducts best. That polarisation's ε₁ first rises through zero at 0.73 eV, but with an ε₂ of 15 that is too damped to count as a plasmon. The lowest zero that is sharp, or has little loss, is the plasmon at 16.23 eV.", "Up to 8 eV, the mean ε₂ of the transitions between bands has a local peak of 31 at 1.6 eV. For light polarised along a, the ε₂ of the transitions between bands is already over 1 at 0.3 eV, the lowest energy that is looked at, so no onset is given. A clear window, in which it stays under 1 just above the plasmon, is looked for only where the plasmon lies under 5 eV.", "At 633 nm, depending on the polarisation, it reflects 50% along a, 53% along b and 58% along c, a contrast of 8 points.", "The absorption of a small sphere of it in water has no strong, clear peak between 0.5 and 5 eV, but rises to 54 μm² per μm³ by 5 eV. The sphere's plasmon needs ε₁ near −3.5 and a small ε₂.", "From 2.90 eV to 3.84 eV, ε₁ is negative for one polarisation and positive for another, and that is the widest of several such stretches. But to count as hyperbolic it has to be larger in size than ε₂ in both, and no such range is 0.05 eV wide. Within that stretch it comes nearest at 3.28 eV, where ε is 2.9 + 16i along a, −1.6 + 17i along b and −3.9 + 17i along c."]}, "run_times": {"this_property": ["r²SCAN single point with independent-particle optics (14 atoms, 288 k-points, 144-point k-mesh for the optics, 245 bands, k·p interpolation between the k-points): 81 s on 16 vCPUs (AMD EPYC)."]}}